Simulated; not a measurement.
{"formula": "Ba2MgMoO6", "space_group": "Fm-3m", "property": "elastic stiffness", "method": {"name": "r²SCAN, from the stresses under strains of about 1% with the atoms relaxed, at 0 K", "program": "dft", "known_error": "In our tests of r²SCAN on semiconductors and insulators without moments, the bulk modulus was typically 6% from the measured one (167 crystals), and the shear modulus 4%, mostly too high (57)."}, "notes": ["The constants are the independent ones, in Voigt's notation.", "The first three moduli are a polycrystal's, as Hill's means of Reuss's and Voigt's bounds, and they give the sound speeds and the Debye temperature. The hydrostatic bulk modulus is a single crystal's, in the limit of zero pressure. The minimum conductivity is Cahill's estimate of what vibrations alone would carry in the same solid fully disordered, at high temperature, and isn't the crystal's.", "An elastically stable crystal can still have unstable vibrations.", "The remaining notes are on the crystal's structure and ground state.", "The gap in r²SCAN is typically 20 to 30% too narrow, by our tests."], "values": {"bulk_modulus_GPa": 134, "shear_modulus_GPa": 81.9, "young_modulus_GPa": 204, "poisson_ratio": 0.25, "elastically_stable": true, "elastic_constants_GPa": {"C11": 218, "C12": 92.7, "C44": 98.0}, "density_g_per_cm3": 6.14, "hydrostatic_bulk_modulus_GPa": 134, "bulk_modulus_bounds_GPa": [134, 134], "shear_modulus_bounds_GPa": [79.9, 83.8], "universal_anisotropy_index": 0.24, "bulk_over_shear_modulus": 1.64, "young_moduli_along_x_y_z_GPa": [162, 162, 162], "linear_compressibilities_along_x_y_z_per_TPa": [2.48, 2.48, 2.48], "longitudinal_sound_speed_km_per_s": 6.3, "transverse_sound_speed_km_per_s": 3.65, "mean_sound_speed_km_per_s": 4.05, "debye_temperature_K": 510, "minimum_lattice_thermal_conductivity_W_per_m_K": 1.3}, "structure": {"cell": {"a": 8.098}, "sites": [["Ba", "8c", 0.25, 0.25, 0.25], ["Mg", "4a", 0, 0, 0], ["Mo", "4b", 0.5, 0.5, 0.5], ["O", "24e", 0.2618, 0, 0]], "relaxed_in": "r²SCAN", "starting_structure": "a calculated one from the Materials Cloud three-dimensional crystals database, as copied in the data set Massive Atomic Diversity"}, "ground_state": {"method": "r²SCAN", "program": "dft", "energy_above_hull_meV_per_atom": 0, "magnetic_order": "none"}, "run_times": {"this_property": ["r²SCAN relaxation in a fixed cell for the elastic constants, 2 runs (10 atoms, 5×5×5 k-mesh): 37 s (6 steps) and 50 s (5 steps) on 4 vCPUs (AMD EPYC)."]}}